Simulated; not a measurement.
{"property": "XPS core-level shifts at a defect", "host": "quartz-type GeO₂", "formula": "GeO2", "space_group": "P3_121", "defect": "N on a site of O next to N on a site of O", "symbol": "N_O–N_O(0)", "charge": 0, "series": ["Core-level shifts of N in quartz-type GeO₂", "Core-level shifts of the host's atoms around a guest on a site of O next to N on a site of O in quartz-type GeO₂"], "method": "Every value is calculated by DFT, and not measured, in the plane-wave PAW program VASP 6.6.1. The cell has 126 sites, on a lattice from r²SCAN in our DFT code, with one mean-value k-point, a cutoff of 410 eV, a finer grid for the density than usual and the PAW files Ge_d_GW, N and O. The start is the lowest state of this charge in an earlier search of many sites, shapes and spins, in r²SCAN and HSE06. Its relaxation is in the meta-GGA r²SCAN, as a closed shell. That state's bonds, charges and core levels are used to choose at most three atoms, within 5.5 Å of the defect. On that structure, r²SCAN, the screened hybrid HSE06 and the GGA PBEsol give each one's binding energy as the difference of two total energies (ΔSCF), without and with a whole core hole. Its electron leaves the cell, the valence electrons relax, and the atoms and the other core electrons are held. The hole has no spin, and there is no spin–orbit coupling. Such an energy holds a constant of the PAW file, so only its shift is given, from a reference in the same supercell. Our own code aligns each cell with the perfect one by its far atoms' core levels, and takes out the potential of a charged defect's images, as Kumagai and Oba's point charges (Phys. Rev. B 89, 195205) in the crystal's calculated static permittivity. Bader charges are from critic2, with the smooth valence density summed in the whole density's basins, so they can differ from all-electron ones. The warm-ups start from neutral atoms' density, which in a charged cell draws a harmless warning from VASP's mixer (BRMIX).", "definitions": "A positive shift is to a higher binding energy. It's that between two peaks of one sample, with one Fermi level, in the limit of few defects. A defect that moves the Fermi level also moves all the peaks together, which isn't counted. A charged defect's own potential is counted, with no screening by free carriers or by a nearby defect of the other sign. The initial-state part is from the Kohn–Sham core level in the ground state, and the screening part is the rest, which is negative where the electrons screen the hole better than at the reference. The final state is the one that an SCF with a closed shell reached, and there are no satellites, widths or intensities. Few atoms lie beside a dilute defect, so a shift doesn't show that its peak could be seen. A small v is a vacancy.", "lab_check": "This method missed its lab check, whose mark was a mean miss of 25%. On 36 shifts of a host's atom with one or two known bonds changed, r²SCAN's mean miss was 0.63 eV, or 56% of the measured shifts' mean size (59% in HSE06 and 52% in PBEsol). Of the 34 that were measured at 0.3 eV or more, it gave 33 the right sign and 1 almost no shift, but it gave the smaller shift of Si–H in silicon the wrong sign. All are lines of O, C, Si, Ge or As, so no metal's line was checked, and none was measured at a lone defect in a bulk crystal. They are of the same bond at a surface, at an interface or in a film, where its strain, screening and charge differ. Our shift was too large in 13 of the 14 where our defect was charged (mostly O–H), and too small in 15 of the 22 where it was neutral. On 6 shifts between two forms of a guest, mostly in heavily doped or implanted samples, r²SCAN's mean miss was 2.55 eV (89%), with every sign right. Most of that miss is from two shifts in SiO₂ between forms of opposite charge, which it made about 2.5 times too large.", "known_error": "In our tests in r²SCAN, a cell about twice as large moved 35 shifts at 16 charged defects by a mean 0.02 eV (1.5% of their mean size) and at most 0.08, and 12 shifts at 6 neutral ones by a mean 0.04 eV (6%) and at most 0.15, at a deep defect in silicon. A cutoff of 600 eV with harder PAW files for the light elements moved 20 shifts by a mean 0.01 eV (0.7%). Like atoms' core levels in the perfect cells differ by up to 0.04 eV, and mostly by under 0.01, so a shift of under 0.1 eV means little. Searching 61 defects again, with three times the random moves, found a lower state at 7 of their 183 stable charges (4%).", "lines": [{"line": "N 1s", "atom": "N1", "which": "the defect's own N", "neighbours_in_r²SCAN": "1 N at 1.50 Å and 2 Ge at 1.85 to 1.86 Å", "Bader_charge_in_r²SCAN_e": -1.05, "against": "the line of N_O(-1) in the same crystal", "shift_eV": {"r²SCAN": 3.6, "HSE06": 3.7, "PBEsol": 3.5}, "agreement_between_methods": "The three methods agree on the sign. They span 0.20 eV, or 6% of their mean size.", "parts_in_r²SCAN_eV": {"initial_state": 3.52, "screening": 0.08}, "alignment_and_images_included_in_r²SCAN_eV": 0.58, "reference_sites_in_r²SCAN": [{"neighbours": "2 Ge at 1.75 Å", "Bader_charge_e": -1.51}]}, {"line": "Ge 2p", "atom": "Ge4", "which": "the Ge whose bonds the defect changes most, or one of several such, which is on or near a site of its own, 1.9 Å from the nearest part of the defect", "neighbours_in_r²SCAN": "3 O at 1.75 to 1.77 Å and 1 N at 1.85 Å", "Bader_charge_in_r²SCAN_e": 2.41, "against": "the line of Ge in the perfect crystal", "shift_eV": {"r²SCAN": -0.01, "HSE06": 0.0, "PBEsol": 0.0}, "agreement_between_methods": "The three methods agree that it's within 0.1 eV of zero. They span 0.01 eV.", "parts_in_r²SCAN_eV": {"initial_state": 0.19, "screening": -0.2}, "alignment_and_images_included_in_r²SCAN_eV": 0.03, "reference_sites_in_r²SCAN": [{"neighbours": "4 O at 1.75 to 1.76 Å", "Bader_charge_e": 2.52}]}, {"line": "O 1s", "atom": "O7", "which": "of the O at and around the defect, the one with the largest initial-state shift, which is on or near a site of its own, 2.4 Å from the nearest part of the defect", "neighbours_in_r²SCAN": "2 Ge at 1.77 Å", "Bader_charge_in_r²SCAN_e": -1.25, "against": "the line of O in the perfect crystal", "shift_eV": {"r²SCAN": 0.15, "HSE06": 0.15, "PBEsol": 0.13}, "agreement_between_methods": "The three methods agree on the sign. They span 0.02 eV, or 14% of their mean size.", "parts_in_r²SCAN_eV": {"initial_state": 0.27, "screening": -0.12}, "alignment_and_images_included_in_r²SCAN_eV": 0.03, "reference_sites_in_r²SCAN": [{"neighbours": "2 Ge at 1.75 to 1.76 Å", "Bader_charge_e": -1.26}]}], "structure_in_r²SCAN": {"shape": "One N lies 0.43 Å from a 2-fold site of O, with 1 N at 1.50 Å and 2 Ge at 1.85 to 1.86 Å. One N lies between the sites, with 1 N at 1.50 Å and 2 Ge at 1.85 to 1.87 Å. A 2-fold site of O is empty, 2.77 Å from the N and 1.29 Å from the N. Those two atoms are 1.50 Å apart.", "largest_force_eV_per_Å": 0.03, "triplet_above_the_closed_shell_at_this_structure_and_k_point_eV": 2.58, "nearest_and_most_shifted_atoms": {"columns": "atom, x, y and z (Å from the defect's middle), Bader charge (e), and initial-state shift (eV; Ge 2p, N 1s and O 1s) from its own site in the perfect crystal, or for one of the defect's own atoms from its reference", "rows": ["N1 0.132 -1.302 0.555 -1.05 +3.52", "N2 -0.052 0.028 -0.118 -1.03 +3.50", "Ge3 -0.915 -1.321 2.081 +2.41 -0.01", "Ge4 0.867 0.260 -1.709 +2.41 +0.19", "Ge5 0.724 -2.959 -0.053 +2.40 +0.16", "Ge6 -1.781 0.679 0.163 +2.39 +0.09", "O7 0.504 1.651 -2.744 -1.25 +0.27", "O8 -2.135 2.362 0.565 -1.25 +0.12", "O9 -2.192 -0.186 1.643 -1.24 -0.05", "O10 0.486 -1.198 -2.608 -1.26 +0.01", "O11 -2.613 0.259 -1.323 -1.25 +0.01", "O12 2.574 0.265 -1.314 -1.26 +0.05", "O13 0.663 -4.031 1.372 -1.26 +0.02", "O14 2.402 -2.833 -0.557 -1.26 -0.04", "O15 0.040 -0.920 3.497 -1.26 +0.02", "O16 2.515 2.544 0.514 -1.26 +0.07", "Ge17 1.544 2.862 -3.515 +2.52 +0.18", "O18 -2.267 3.452 3.217 -1.26 -0.11", "O19 3.198 -2.721 -3.308 -1.26 -0.12", "O20 2.594 -5.189 3.272 -1.26 -0.11"]}, "references": {"N_O(-1)": "One N lies on a 2-fold site of O, with 2 Ge at 1.75 Å."}, "primitive_cell_Å": ["4.9873 0.0000 0.0000", "-2.4936 4.3191 0.0000", "0.0000 0.0000 5.6746"], "supercell_matrix": [[0, 1, -2], [2, -1, 0], [-3, -2, 0]], "nearest_image_Å": 12.4}, "run_times": ["r²SCAN relaxation in VASP, with core levels and a triplet's single point, 2 runs (126 atoms): 1,606 to 1,826 s each on 16 vCPUs (AMD EPYC, Intel Xeon).", "r²SCAN relaxation of the perfect cell in VASP, with core levels (126 atoms): 855 s on 16 vCPUs (AMD EPYC).", "r²SCAN single point in VASP, and its Bader charges in critic2, 3 runs (126 atoms): 333 to 512 s each on 16 vCPUs (AMD EPYC, Intel Xeon).", "r²SCAN single points without a core hole and with each, in VASP, from a semilocal warm-up, 4 runs (126 atoms): 521 to 1,185 s each on 16 vCPUs (AMD EPYC, Intel Xeon).", "HSE06 single point without a core hole, in VASP, from a semilocal warm-up, 3 runs (126 atoms): 1,317 to 1,665 s each on 16 vCPUs (AMD EPYC, Intel Xeon).", "HSE06 single point with a core hole, in VASP, from a semilocal warm-up, 6 runs (126 atoms): 1,235 to 1,993 s each on 16 vCPUs (AMD EPYC, Intel Xeon).", "PBEsol single points without a core hole and with each, in VASP, from a semilocal warm-up, 4 runs (126 atoms): 282 to 440 s each on 16 vCPUs (AMD EPYC, Intel Xeon).", "PBEsol single point without a core hole, in VASP, from a semilocal warm-up (126 atoms): 123 s on 16 vCPUs (AMD EPYC)."]}